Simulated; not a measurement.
{"formula": "Na3LiMo2O8·6H2O", "space_group": "R3c", "property": "electric field gradients and quadrupole couplings", "method": {"name": "r²SCAN", "program": "dft", "known_error": "In our tests on 74 crystals, 83 quadrupole couplings of various elements lay typically 10% from the measured ones, and within 25% four times in five, though small ones can be far off."}, "notes": ["The gradients are for atoms at rest. Vzz is the tensor's principal value of largest size. A coupling is the size of eQVzz/h, for the isotope's tabulated quadrupole moment Q (Stone, IAEA, INDC(NDS)-0833, 2021). A site's number counts its element's sites in the structure's order.", "Our tests had no ²H. Where water or a CH₃, NH₃ or NH₄ group turns, a measured coupling is an average, and can be far smaller.", "The remaining notes are on the crystal's structure and ground state.", "In a wide-gap oxide of Ti, V, Nb, Ta, Mo or W, the gap in r²SCAN is typically 0 to 15% below the measured edge of absorption, by our tests."], "caution": "Some of these results are doubtful; see the notes after them.", "values": {"sites": {"Na": {"Vzz_1e21_V_per_m2": 0.5, "asymmetry": 0.72, "Vzz_axis": "at 76° to its shortest bond (to O)", "isotope": "23Na", "quadrupole_coupling_size_MHz": 1.27, "highest_NQR_line_MHz": 0.686}, "Li": {"Vzz_1e21_V_per_m2": 0.017, "asymmetry": 0.0, "isotope": "7Li", "quadrupole_coupling_size_MHz": 0.016, "highest_NQR_line_MHz": 0.008}, "Mo1": {"Vzz_1e21_V_per_m2": -1.64, "asymmetry": 0.0, "isotope": "95Mo", "quadrupole_coupling_size_MHz": 0.872, "highest_NQR_line_MHz": 0.262}, "Mo2": {"Vzz_1e21_V_per_m2": 1.7, "asymmetry": 0.0, "isotope": "95Mo", "quadrupole_coupling_size_MHz": 0.906, "highest_NQR_line_MHz": 0.272}, "O1": {"Vzz_1e21_V_per_m2": 1.23, "asymmetry": 0.0, "isotope": "17O", "quadrupole_coupling_size_MHz": 0.763, "highest_NQR_line_MHz": 0.229}, "O2": {"Vzz_1e21_V_per_m2": 1.24, "asymmetry": 0.0, "isotope": "17O", "quadrupole_coupling_size_MHz": 0.77, "highest_NQR_line_MHz": 0.231}, "O3": {"Vzz_1e21_V_per_m2": 1.48, "asymmetry": 0.15, "isotope": "17O", "quadrupole_coupling_size_MHz": 0.914, "highest_NQR_line_MHz": 0.273}, "O4": {"Vzz_1e21_V_per_m2": -14.0, "asymmetry": 0.79, "isotope": "17O", "quadrupole_coupling_size_MHz": 8.64, "highest_NQR_line_MHz": 2.37}, "O5": {"Vzz_1e21_V_per_m2": -13.0, "asymmetry": 0.84, "isotope": "17O", "quadrupole_coupling_size_MHz": 8.04, "highest_NQR_line_MHz": 2.18}, "O6": {"Vzz_1e21_V_per_m2": 1.78, "asymmetry": 0.75, "isotope": "17O", "quadrupole_coupling_size_MHz": 1.1, "highest_NQR_line_MHz": 0.305}, "H1": {"Vzz_1e21_V_per_m2": 3.28, "asymmetry": 0.12, "isotope": "2H", "quadrupole_coupling_size_MHz": 0.227, "highest_NQR_line_MHz": 0.177}, "H2": {"Vzz_1e21_V_per_m2": 3.75, "asymmetry": 0.12, "isotope": "2H", "quadrupole_coupling_size_MHz": 0.259, "highest_NQR_line_MHz": 0.203}, "H3": {"Vzz_1e21_V_per_m2": 3.45, "asymmetry": 0.1, "isotope": "2H", "quadrupole_coupling_size_MHz": 0.239, "highest_NQR_line_MHz": 0.185}, "H4": {"Vzz_1e21_V_per_m2": 3.4, "asymmetry": 0.14, "isotope": "2H", "quadrupole_coupling_size_MHz": 0.235, "highest_NQR_line_MHz": 0.184}}}, "structure": {"cell": {"a": 8.668, "c": 30.86}, "sites": [["Na", "18b", 0.0369, 0.2599, 0], ["Li", "6a", 0, 0, 0.2642], ["Mo", "6a", 0, 0, 0.1467], ["Mo", "6a", 0, 0, 0.3988], ["O", "6a", 0, 0, 0.2029], ["O", "6a", 0, 0, 0.4559], ["O", "18b", 0.068, 0.2186, 0.3802], ["O", "18b", 0.1147, 0.414, 0.2055], ["O", "18b", 0.148, 0.4349, 0.4508], ["O", "18b", 0.1595, 0.4592, 0.2936], ["H", "18b", -0.0271, 0.4171, 0.0912], ["H", "18b", -0.0101, 0.3409, 0.5371], ["H", "18b", 0.0489, 0.4551, 0.4574], ["H", "18b", 0.1342, 0.4326, 0.2369]], "relaxed_in": "r²SCAN", "starting_structure": "a measured one from the Crystallography Open Database"}, "ground_state": {"method": "r²SCAN", "program": "dft", "energy_above_hull_meV_per_atom": 1, "magnetic_order": "none"}, "notes_on_the_results": {"notes": ["Where the asymmetry is near 1, Vzz's sign and axis say little."]}, "run_times": {"this_property": ["r²SCAN single point with electric field gradients (64 atoms, 108 k-points): 24 s on 16 vCPUs (AMD EPYC)."]}}